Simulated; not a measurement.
{"formula": "GaVO4", "space_group": "C2/m", "property": "point defect", "of": {"defect": "Mg on Ga's site"}, "method": {"name": "DD-RSH-CAM supercell at one k-point, with the atoms held where r²SCAN left them after a search in PBEsol, and corrected for its size", "program": "VASP 6.6.1, with our DFT code for the band gap and the permittivities, and pydefect 0.10.1 for the correction", "known_error": "Four deep acceptors' levels were 0.4 to 1.2 eV deeper than measured."}, "notes": ["Charges from +1 to −1 were calculated, in a supercell of 96 atoms whose images lie 9.8 Å apart. There, at one mean-value k-point, away from Γ, VASP relaxed nine defect structures with PBEsol, and then, with r²SCAN, the best at each charge that the defect held. A relaxation stops, often at its first step in the second functional, once it is predicted to gain under 4 meV more in the first or 8 meV in the second, and that gain is counted. One that runs out of steps may have up to 50 meV left. The size correction (after Kumagai and Oba) uses a static permittivity of 16 to 75 by axis.", "VASP then ran DD-RSH-CAM on three of the defect's structures and on the perfect cell, with the atoms held. Those are the states that were stable in r²SCAN or might become so, and the hybrid hasn't tested any other charge. The valence-band top is the perfect cell's highest level, moved by r²SCAN's step from its k-point to the true top, and the gap of 4.8 eV is DD-RSH-CAM's by our DFT code. DD-RSH-CAM's share of exact exchange falls from 100% at short range to 20% at long range, which is the inverse of the crystal's electronic permittivity, and is half way between at 0.3 Å. Where a band edge is made of d levels whose shell isn't full, DD-RSH-CAM's gap can be far too wide: by 1 to 3 eV in the monoxides from MnO to NiO (Liu et al., 2020, J. Phys.: Condens. Matter 32, 015502). In our tests it is 0.7 eV too wide in TiO₂, whose shell is empty, and in LiCoO₂, whose cobalt has no moment, it is 6.5 eV where HSE06 gives 4.2.", "This Mg has no valence electron left to give once the defect's charge is −1, so at +1 the further holes are on the host's atoms. Only the nearest neighbours are listed, so longer bonds may be left out.", "The remaining notes are on the crystal's structure and ground state.", "In our tests on thirteen oxides of pentavalent V, the gap in r²SCAN was from 13% narrower than the measured one to 30% wider, and more often wider."], "caution": "Some of these results are doubtful; see the notes after them.", "structure": {"cell": {"a": 12.028, "b": 3.615, "c": 6.548, "beta": 107.58}, "sites": [["Ga", "4i", 0.1991, 0, 0.3076], ["V", "4i", 0.0996, 0, 0.7348], ["O", "4i", 0.0488, 0, 0.3491], ["O", "4i", 0.1366, 0, 0.9978], ["O", "4i", 0.2557, 0, 0.6515], ["O", "4i", 0.3712, 0, 0.3046]], "relaxed_in": "r²SCAN", "starting_structure": "a calculated one from the Alexandria database"}, "values": {"host_band_gap_eV": 4.82, "stable_charges": [1, 0, -1], "transition_levels": [{"charges": "+1/0", "above_valence_band_eV": 1.46, "below_conduction_band_eV": 3.37}, {"charges": "0/-1", "above_valence_band_eV": 1.77, "below_conduction_band_eV": 3.06}]}, "ground_state": {"method": "r²SCAN", "program": "our DFT code", "energy_above_hull_meV_per_atom": 24, "magnetic_order": "none"}, "notes_on_the_results": {"notes": ["As the Fermi level rises through the gap, the defect's charge goes from +1 to 0, then −1. (+1/0) lies 1.46 eV above the valence-band top and 3.37 eV below the conduction-band bottom. (0/−1) lies 1.77 eV above the valence-band top and 3.06 eV below the conduction-band bottom.", "Counting from the valence-band top, the study from r²SCAN's energies, in HSE06's gap of 3.7 eV, has (+1/−1) at 0.62 eV. That puts (+1/−1) 3.09 eV below HSE06's conduction-band bottom.", "At a charge of −1, it has 6 O at 1.94 to 2.22 Å, where Ga had 6 O at 1.88 to 2.15 Å. At a charge of 0, with one unpaired electron and 45% of the atoms' spin on one O, it has 6 O at 1.96 to 2.23 Å, where Ga had 6 O at 1.88 to 2.15 Å. At a charge of +1, it has 6 O at 1.88 to 2.31 Å, where Ga had 6 O at 1.88 to 2.15 Å, and lies 0.3 Å off the site, and two O have formed a bond of 1.52 Å.", "At a charge of +1, DD-RSH-CAM leaves a force of 1.7 eV/Å, net of any in the perfect cell, on an atom, so that state might gain up to some tenths of an eV by relaxing.", "In the study in r²SCAN, the last hole at a charge of +1 is bound hardly more deeply, if at all, than one that traps itself in the perfect crystal, which gains 0.49 eV with its self-interaction avoided. So it may belong or pass to the host, and that charge may not be stable.", "The remaining notes are on the crystal's structure and ground state.", "The crystal lies 24 meV per atom above another structure of this formula, one built by analogy with a form of InVO₄, in space group Cmcm."]}, "run_times": {"this_property": ["Our DFT code, r²SCAN DFPT permittivity and Born charges with their ground state (12 atoms, 108 k-points, further k-points of its own for the field's response): 12 s on 16 vCPUs (AMD EPYC).", "Our DFT code, RPA@r²SCAN dielectric matrix at one q-point with its ground state (12 atoms, 6 k-points, 1,218 empty bands, 150 eV screening cutoff): 23 s on 16 vCPUs (Intel Xeon).", "Our DFT code, DD-RSH-CAM single point (12 atoms, 80 k-points): 85 s on 16 vCPUs (Intel Xeon).", "Our DFT code, DD-RSH-CAM's screened stand-in single point with band energies (12 atoms, 80 k-points, bands at 7 k-points): 3.2 min on 16 vCPUs (Intel Xeon).", "Our DFT code, r²SCAN single point (12 atoms, 80 k-points): 9 s on 4 vCPUs (Intel Xeon).", "Our DFT code, HSE06 single point with band energies (12 atoms, 80 k-points, bands at 7 k-points): 1.8 min on 16 vCPUs (Intel Xeon).", "Our DFT code, r²SCAN single point with band energies (12 atoms, 196 k-points, bands at 4 k-points): 8 s on 4 vCPUs (Intel Xeon).", "Our DFT code, r²SCAN DFPT Γ-point phonons, permittivity and Born charges with their ground state (12 atoms, 108 k-points, further k-points of its own for the field's response): 27 s on 16 vCPUs (AMD EPYC).", "pydefect, finite-size charge corrections, 19 runs: 2 to 8 s each on 4 vCPUs, summing to 72 s.", "Its runs, timed or not, include those on the perfect crystal, and the semilocal search for the defect's structures."]}}